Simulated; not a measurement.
{"formula": "BaCu2(TeO3)2Cl2", "space_group": "P2_1", "property": "piezoelectric response", "method": {"name": "r²SCAN, from the Berry phases and stresses of strained cells, the Born charges and the vibrations at Γ, at 0 K, with those charges from Berry phases, and with the electronic permittivity in HSE06, in its magnetic order", "program": "dft", "known_error": "In our tests of r²SCAN on three crystals like wurtzite, d₃₃ was 2 to 20% from the measured one, and a soft crystal's coefficients, or those whose electrons' and atoms' parts largely cancel, can be much further off; none of those tests was on a magnet."}, "notes": ["Perturbation theory here doesn't take r²SCAN with spin, so the electronic permittivity, on which k² and g rest in part, is HSE06's. In our tests HSE06's electronic permittivity was 5% below the measured one in MnO, and 7 to 25% below PBEsol+U's in four oxides.", "The coefficients are the independent ones of one domain, in Voigt's notation, with x along a and y in the plane of a and b. e is for a held strain, and d for a free crystal. Both change sign in the inverted crystal.", "The values leave out spin–orbit coupling.", "The remaining notes are on the crystal's structure and ground state.", "r²SCAN can choose the wrong magnetic order, or give one to a crystal that really has none."], "caution": "The crystal's structure or ground state is in some doubt; see the notes after the results.", "values": {"largest_longitudinal_e_C_per_m2": 0.14, "largest_longitudinal_d_pC_per_N": 2.8, "largest_shear_d_pC_per_N": 6.8, "size_of_hydrostatic_d_pC_per_N": 2.0, "largest_longitudinal_g_mV_m_per_N": 33.9, "largest_thickness_coupling_k2_percent": 0.3, "largest_shear_thickness_coupling_k2_percent": 0.7, "largest_clamped_film_e31f_C_per_m2": 0.13, "largest_harvesting_figure_GPa": 0.22, "e_C_per_m2": {"e14": -0.01, "e16": 0.08, "e21": 0.13, "e22": 0.07, "e23": 0.09, "e25": 0.01, "e34": 0.0, "e36": -0.1}, "d_pC_per_N": {"d14": -0.3, "d16": 4.8, "d21": 1.1, "d22": 0.4, "d23": 0.5, "d25": 0.5, "d34": -0.1, "d36": -6.0}, "elastic_constants_GPa": {"C11": 93.2, "C12": 23.5, "C13": 26.0, "C22": 52.9, "C23": 41.7, "C33": 85.0, "C44": 41.1, "C55": 16.9, "C66": 17.0, "C15": 1.8, "C25": 0.0, "C35": -1.1, "C46": -0.3}}, "structure": {"cell": {"a": 7.449, "b": 7.489, "c": 8.285, "beta": 97.67}, "sites": [["Ba", "2a", 0.1374, 0, 0.0673], ["Cu", "2a", 0.3095, 0.0272, 0.5976], ["Cu", "2a", 0.36, 0.4989, 0.086], ["Te", "2a", 0.1324, 0.3709, 0.3917], ["Te", "2a", 0.342, 0.6515, 0.767], ["Cl", "2a", 0.1104, 0.2578, 0.7616], ["Cl", "2a", 0.4529, 0.7312, 0.379], ["O", "2a", 0.1228, 0.8456, 0.6336], ["O", "2a", 0.1557, 0.3865, 0.1679], ["O", "2a", 0.1847, 0.1253, 0.3988], ["O", "2a", 0.1988, 0.6624, 0.9412], ["O", "2a", 0.4468, 0.886, 0.7677], ["O", "2a", 0.477, 0.068, 0.066]], "relaxed_in": "r²SCAN", "starting_structure": "a calculated one from the Materials Project"}, "ground_state": {"method": "r²SCAN", "program": "dft", "energy_above_hull_meV_per_atom": 0, "magnetic_order": "ferrimagnetic"}, "notes_on_the_results": {"notes": ["The longitudinal e is largest in size along (x, y, z) = (−0.70, 0.64, 0.30), at +0.14 C/m². Of that, 0.00 comes from the electrons with the atoms held, and +0.14 from the atoms' shifts, to which the vibration at 60 cm⁻¹ (34% Cl, 19% Te, 16% Ba, 16% Cu and 14% O, by kinetic energy) gives +0.08.", "A plate's most nearly longitudinal thickness vibration has a coupling k² of up to 0.3%, with the plate's normal along (x, y, z) = (−0.69, −0.69, 0.23). Along it, the static permittivity with the cell held is 9.5, and the stiffness against stretching is 68 GPa. A shear thickness vibration's k² is up to 0.7%, with the normal along (x, y, z) = (−0.93, 0.00, 0.36). Its motion is along (x, y, z) = (0.00, 1.00, 0.00), with an e of 0.11 C/m² in size and a stiffness at zero field of 20.4 GPa. The static permittivity along that normal is 9.6.", "In a film that its substrate holds in the plane, the transverse coefficient e₃₁,f, which is the charge on its faces for a stretch in the plane, is up to 0.13 C/m² in size, with the film's normal along (x, y, z) = (−0.58, 0.06, 0.81). With that normal, e₃₁,f is −0.13 C/m² for a stretch along (x, y, z) = (0.60, 0.71, 0.38), against +0.13 for one across that. Of the −0.13, 0.00 comes from the electrons with the atoms held, and −0.13 from the atoms' shifts, to which the vibration at 186 cm⁻¹ (40% Cl, 23% O, 18% Cu and 12% Te, by kinetic energy) gives −0.07. The harvesting figure e₃₁,f²/ε is up to 0.22 GPa, with the normal along (x, y, z) = (−0.58, 0.06, 0.81), where the film's relative permittivity is 8.7.", "In size, the largest longitudinal d is 2.8 pC/N, along (x, y, z) = (−0.74, 0.59, 0.32). The largest voltage coefficient g of a plate with electrodes on its faces, which is d over the free crystal's permittivity, both along its normal, is 33.9 mV m/N, along (x, y, z) = (−0.72, 0.59, 0.37). The largest shear coefficient of any cut is 6.8 pC/N in size, with the field along (x, y, z) = (−0.33, 0.00, 0.94), and the shear in the plane normal to the field. The hydrostatic coefficient, which is the polarisation that an equal pressure on all sides gives, is 2.0 pC/N in size. For a field along the polar axis, in whichever sense gives the larger result, the least of the three principal strain coefficients is 0.4 pC/N. That is no further from zero than its error of 0.8 pC/N, so its sign isn't settled.", "For comparison, the crystal was relaxed again and calculated wholly in PBEsol, with a U of 7 eV on Cu. Its volume there is 2.3% smaller. Its gap on the k-mesh is then 1.53 eV. That gives a largest longitudinal e of 0.16 C/m² and d of 3.6 pC/N. That relaxation, and any run in PBEsol with phonons or Berry phases, count in this record's times, but not in its values.", "The remaining notes are on the crystal's structure and ground state.", "Its opposed Cu moments are equal, as in an antiferromagnet, and it counts as ferrimagnetic only because no symmetry relates their sites.", "Without a U, the gap in r²SCAN of a compound with moments on an open d shell can be several times too narrow."]}, "run_times": {"this_property": ["r²SCAN finite-difference Γ-point phonons with their ground state (26 atoms, 54 k-points, spin-polarised): 35 min on 16 vCPUs (Intel Xeon).", "r²SCAN single point with Berry-phase polarisation, 88 runs (26 atoms, spin-polarised): from 32 s (100 k-points) to 5.3 min (5×5×5 k-mesh) on 16 vCPUs, summing to 2.0 h.", "HSE06 single point (26 atoms, 3×3×3 k-mesh, spin-polarised): 69 s on 16 vCPUs (AMD EPYC).", "HSE06 DFPT permittivity and Born charges with their ground state (26 atoms, 3×3×3 k-mesh, further k-points of its own for the field's response, spin-polarised): 8.4 min on 32 vCPUs (AMD EPYC).", "PBEsol+U single point, 2 runs (26 atoms, 3×3×3 k-mesh, spin-polarised): 19 to 27 s each on 4 vCPUs (AMD EPYC).", "PBEsol+U single point (26 atoms, 90 k-points, spin-polarised): 21 s on 16 vCPUs (AMD EPYC).", "PBEsol+U search for the lowest filling of the orbitals (26 atoms, 6 k-points, spin-polarised, light settings): 19 s on 4 vCPUs (AMD EPYC).", "PBEsol+U relaxation (26 atoms, 3×3×3 k-mesh, spin-polarised, 7 steps): 19 s on 16 vCPUs (AMD EPYC).", "PBEsol+U single point with band energies, 2 runs (26 atoms, 90 k-points, spin-polarised): 27 s (bands at 26 k-points) and 39 s (bands at 75 k-points) on 16 vCPUs (AMD EPYC).", "PBEsol+U DFPT Γ-point phonons, permittivity and Born charges with their ground state (26 atoms, 36 k-points, further k-points of its own for the field's response, spin-polarised): 6.4 min on 16 vCPUs (Intel Xeon).", "PBEsol+U single point with Berry-phase polarisation, 9 runs (26 atoms, 100 k-points, spin-polarised): 20 s to 1.9 min each on 16 vCPUs, summing to 6.1 min.", "Together these used 50 vCPU-hours."]}}